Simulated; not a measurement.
{"formula": "FeHf(SO4)3", "space_group": "Cc", "property": "band gap and magnetic moments under pressure", "method": {"name": "r²SCAN+U (U = 2.5 eV on Fe), from cells of slightly less and more volume with the shape and atoms relaxed, at 0 K", "program": "dft", "known_error": "In our tests of r²SCAN on nine mostly stiff crystals without moments, the gap's dE/d ln V was on average 1.0 eV from the measured one and its dE/dP 7 meV per GPa, though a soft crystal's error per GPa can be many times that, and those tests say nothing of a magnet's slopes."}, "notes": ["The slopes leave out spin–orbit coupling, which can change them.", "The remaining notes are on the crystal's structure and ground state.", "In our tests on oxides, the gap in r²SCAN with a U missed measured ones by 0.5 eV on average, and was about as often too wide as too narrow.", "r²SCAN+U can choose the wrong magnetic order, or give one to a crystal that really has none.", "With a U, an order of the d orbitals can distort a crystal far more than it really does."], "caution": "Some of these results are doubtful; see the notes after them.", "values": {"gap_slope_with_pressure_meV_per_GPa": null, "gap_slope_with_log_volume_eV": null, "least_direct_gap_slope_with_log_volume_eV": null, "log_moment_slope_with_log_volume": null, "hydrostatic_bulk_modulus_GPa": null}, "structure": {"cell": {"a": 15.127, "b": 8.747, "c": 9.151, "beta": 124.34}, "sites": [["Fe", "4a", 0, 0.2479, 0], ["Hf", "4a", 0.2153, 0.2493, 0.6226], ["S", "4a", 0.1051, 0.034, 0.805], ["S", "4a", 0.2533, 0.3986, 0.3161], ["S", "4a", 0.461, 0.0982, 0.7974], ["O", "4a", 0.024, 0.0568, 0.1564], ["O", "4a", 0.0599, 0.142, 0.8639], ["O", "4a", 0.06, 0.3222, 0.4435], ["O", "4a", 0.1573, 0.3235, 0.1753], ["O", "4a", 0.1704, 0.1181, 0.7542], ["O", "4a", 0.1842, 0.0687, 0.4541], ["O", "4a", 0.2429, 0.4317, 0.7846], ["O", "4a", 0.2646, 0.3777, 0.4887], ["O", "4a", 0.3479, 0.3454, 0.3284], ["O", "4a", 0.3705, 0.1743, 0.7933], ["O", "4a", 0.4467, 0.1211, 0.6286], ["O", "4a", 0.4652, 0.0621, 0.3382]], "relaxed_in": "r²SCAN+U (U = 2.5 eV on Fe)", "starting_structure": "a guess, made by putting other elements into another crystal's structure, and relaxing or resizing it with learned potentials"}, "ground_state": {"method": "r²SCAN+U", "program": "dft", "energy_above_hull_meV_per_atom": 0, "band_gap_eV": 3.2, "band_gap_with_spin_orbit_eV": 3.14, "magnetic_order": "antiferromagnetic"}, "notes_on_the_results": {"notes": ["Under pressure the structure rearranges, with atoms moving by up to 0.18 Å, so the numbers that follow may be far off, and don't count as results. With 2% less and more volume (steps of 0.02 in ln V), and the shape and atoms relaxed, in the same magnetic order, the pressure changes by +0.57 and −0.68 GPa, which is a bulk modulus of 31.2 GPa. Each 1% of volume changes a by 0.10%, b by −0.13% and c by 0.58%, and the angles too. The r²SCAN+U gap changes by −9 meV when squeezed and by +28 meV when stretched. Those make no single slope. The squeezed side alone gives a dE/d ln V of 0.46 eV and the stretched side 1.40, and neither counts as a result. The least direct gap changes by −9 meV when squeezed and by +29 meV when stretched. Those make no single slope. The squeezed side alone gives a dE/d ln V of 0.45 eV and the stretched side 1.46, and neither counts as a result. The integral of the spin density's size, which is 0.23 μB per atom, changes by +0.02% when squeezed and by +0.01% when stretched, so d ln m/d ln V is 0.00.", "Its elastic constants didn't settle whether the structure is mechanically stable, and these results are for it with its symmetry kept.", "The remaining notes are on the crystal's structure and ground state.", "The crystal's relaxation began in space group R3c with 34 atoms in the primitive cell, and didn't keep that symmetry."]}, "run_times": {"this_property": ["r²SCAN+U relaxation in a fixed cell, 9 runs (34 atoms, 72 k-points, spin-polarised): from 6.8 min to 11 min (both of those: 6 steps) on 16 vCPUs (AMD EPYC), summing to 73 min.", "r²SCAN+U single point with band energies, 3 runs (34 atoms, 72 k-points, spin-polarised): from 2.4 min (bands at 55 k-points) to 2.7 min (bands at 56 k-points) on 16 vCPUs (AMD EPYC), summing to 7.6 min.", "Together these used 22 vCPU-hours."]}}